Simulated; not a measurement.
{"formula": "Ca3Pt6Si2", "space_group": "Im-3m", "property": "magnetic moments under pressure", "method": {"name": "r²SCAN, from cells of slightly less and more volume with the shape and atoms relaxed, at 0 K", "program": "dft", "known_error": "In our tests of r²SCAN on three strongly magnetic metals, the net moment's fall with pressure was within 12% of the measured one in two of them, but three times too small in YFe₂, and in 29 crystals whose d ln m/d ln V was 1 or more, another meta-GGA found no magnetic order in half, and typically differed by a factor of two in the rest."}, "notes": ["The values leave out spin–orbit coupling."], "caution": "The crystal's structure or ground state is in some doubt; see the notes after the results.", "structure": {"cell": {"a": 9.382}, "sites": [["Ca", "12e", 0.2965, 0, 0], ["Pt", "24h", 0, 0.3133, 0.3133], ["Si", "8c", 0.25, 0.25, 0.25]], "relaxed_in": "r²SCAN", "starting_structure": "a calculated one from the Alexandria database"}, "values": {"log_moment_slope_with_log_volume": null, "hydrostatic_bulk_modulus_GPa": 132}, "ground_state": {"method": "r²SCAN", "program": "dft", "energy_above_hull_meV_per_atom": 72, "magnetic_order": "ferromagnetic", "kind_of_order_is_decided_in_this_method": false}, "notes_on_the_results": {"notes": ["With 2% less and more volume (steps of 0.02 in ln V), and the shape and atoms relaxed, in the same magnetic order, the pressure changes by +2.78 and −2.52 GPa, which is a bulk modulus of 132 GPa.", "The moments are too weak for a slope, at 0.042 μB per atom. From the squeezed cell to the stretched one, the integral of the spin density's size is 0.042, 0.042 and 0.041 μB per atom.", "The remaining notes are on the crystal's structure and ground state.", "The magnetic order is undecided, since a rougher run with opposed spins, which are slight within the atomic spheres, ended near or below parallel spins and wasn't followed up. DFT often gives a metal weak moments that the real one lacks, so this one's may not be real.", "The moments vanish in a run with spin–orbit coupling, so the magnetic order that is given may exist only without it."]}, "run_times": {"this_property": ["r²SCAN relaxation in a fixed cell, 3 runs (22 atoms, 6×6×6 k-mesh, spin-polarised): from 28 s (1 step) to 61 s (4 steps) on 16 vCPUs (Intel Xeon), summing to 2.5 min."]}}